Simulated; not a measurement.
{"step": "CHCHO* → HCO* + CH*", "face": "Rh(100)", "about": "Part of a network of reactions for the thermal atomic layer deposition of Rh on itself. The slab was cut from the crystal at rev-vdW-DF2's lattice (a = 3.811 Å), and is 7.6 Å thick, with its lowest 60% of atoms held. In rev-vdW-DF2 its surface energy is 14% above that of the lowest face that was tried, (111). In rev-vdW-DF2's tests of this slab with Cl, CO and an adatom, a finer k-mesh than the energies' moved an energy of adsorption by up to 0.01 eV (0.6%), a wider cell (where the site was the same) by 0.007 eV (0.4%), and more held layers by 0.02 eV (1.1%), where the percentages are of those energies' mean size.", "method": "Plane-wave PAW DFT in our DFT code. rev-vdW-DF2 made the structures and vibrations, from starts that learned potentials proposed, and r²SCAN+rVV10, optB88-vdW and RPBE are single points on those structures. optB88-vdW is close kin to rev-vdW-DF2, so their agreement shows little, and RPBE has no dispersion, so it binds large fragments too weakly. A star marks what is adsorbed. Each fragment is alone in its cell on a clean face, where a film that grows is crowded and rough. Energies are electronic, with no zero-point energy unless they say so. The slab is Rh80, with its lowest 48 atoms held, in a cell of 1.16 nm² by 22.5 Å, with a dipole correction. Its k-mesh is 2×2 shifted for structures and 3×3 for energies, which are extrapolated from a Gaussian smearing of 0.2 eV. Each energy had a search for lower electronic states. rev-vdW-DF2's also tested for a magnet, and the other methods have spin only where it found one. Wavenumbers are with the slab held still, so by the reduced mass the stretch of a bond to one of its atoms is too low, by up to about half where that atom is much the lighter. Reactants and products are each at their lowest found, and apart, from runs that aren't among those timed here. Atoms count as bonded within 1.22 times the sum of their covalent radii plus 0.1 Å, and hollows of different stacking aren't told apart.", "search": "The learned potential PET-MAD began 18 scans and 40 guesses with the bonds half made, and refined the lowest, which it also tried at 24 other places. Another learned potential climbed from 32 copies of the lowest tops. DFT tried 3 of the lowest paths, and a lower one may exist. Moves between sites and conformers are taken to be faster than the step. One calculator jumped between all these structures, which is the likely cause of any warning on its trajectory's energy.", "known_errors": ["Against 15 barriers of small molecules on Ru, Rh, Ir and NiAl, derived from measurements (three are those of functionals that match molecular beams, one of them RPBE), the mean absolute error was 0.41 eV (46% of the mean size) in rev-vdW-DF2, 0.50 (55%) in r²SCAN+rVV10, 0.35 (39%) in optB88-vdW and 0.16 (18%) in RPBE. On average rev-vdW-DF2 put the 7 from the gas 0.56 eV (77%) too low, the 5 splittings on the surface 0.29 eV (31%) too low and the 3 recombinations 0.28 eV (22%) too high. In rev-vdW-DF2, 29 differences between them of over 0.2 eV (0.87 on average) were 58% off, and 86% had the right sign. So rev-vdW-DF2 missed our pass mark (0.2 eV and 25%, with differences under 50% off and 85% right in sign). RPBE met it. Trends between faces are barely tested. No measured case had a halogen, a precursor or a large ligand, or was on Mo or a silicide.", "A random 162 steps were searched again on PET-MAD alone, about three times as hard and from another seed. In rev-vdW-DF2 its top was over 0.1 eV lower (about 14% of a typical barrier) in 24, and that much higher in 11. Only 10 of the lower ones were converged saddles that lead to the products, and those were at most 0.5 eV lower.", "As a test of the program alone, VASP made r²SCAN+rVV10 single points on the same structures for 1099 steps of smaller fragments without spin. Its barriers differed from our DFT code's by a mean 0.004 eV (0.6% of their mean size), and by at most 0.03."], "outcome": "The top is a saddle that was converged on DFT's forces, with a negative curvature along its mode. DFT relaxations from its two sides gave the structures before and after it. Those could stop at 0.05 eV/Å, so either may be a shelf and no true minimum.", "top_above_the_reactants_eV": {"rev-vdW-DF2": 1.14, "r²SCAN+rVV10": 1.2, "optB88-vdW": 1.24, "RPBE": 1.1, "range": "0.14 eV, 12% of their mean size (0.10 eV without RPBE)"}, "reaction_energy_eV": {"rev-vdW-DF2": -0.69, "r²SCAN+rVV10": -0.77, "optB88-vdW": -0.58, "RPBE": -0.63, "range": "0.19 eV, 28% of their mean size (0.19 eV without RPBE)", "signs": "agree"}, "rates": {"about": "By transition-state theory, at kT/h over the highest in free energy of the top and the two sides, with no tunnelling, diffusion or count of equivalent paths. Where two fragments meet, a constant is per site, and is to be multiplied by both coverages. The adsorbate's atoms vibrate harmonically on a rigid slab, with imaginary modes and those under 50 cm⁻¹ raised to that, which understates the entropy of what is loosely bound.", "°C": [200, 300, 400], "forward": {"rev-vdW-DF2_zero_point_change_to_the_top_eV": -0.12, "rev-vdW-DF2_prefactor_over_the_top_at_300_°C_per_s": "1.6e+13", "log10_rate_constant_per_s": {"rev-vdW-DF2": [2.2, 4.2, 5.6], "r²SCAN+rVV10": [1.6, 3.7, 5.2], "optB88-vdW": [1.2, 3.4, 4.9], "RPBE": [2.7, 4.6, 5.9], "range": [1.5, 1.2, 1.0], "range_without_RPBE": [1.0, 0.8, 0.7]}}, "backward": {"rev-vdW-DF2_zero_point_change_to_the_top_eV": -0.01, "rev-vdW-DF2_prefactor_over_the_top_at_300_°C_per_s": "1.9e+13", "log10_rate_constant_per_s": {"rev-vdW-DF2": [-6.2, -2.7, -0.3], "r²SCAN+rVV10": [-7.6, -3.9, -1.4], "optB88-vdW": [-6.0, -2.6, -0.2], "RPBE": [-5.1, -1.8, 0.4], "range": [2.5, 2.1, 1.8], "range_without_RPBE": [1.6, 1.3, 1.2]}}}, "in_rev-vdW-DF2": {"apart": {"CHCHO*": "C to 2 Rh; C to 1 Rh; O to 2 Rh", "CH*": "C to 4 Rh", "HCO*": "C to 2 Rh; O to 2 Rh"}, "along_the_path": {"before": {"eV_against_the_top_on_the_structures_mesh": -1.11, "parting_C1–C3_Å": 1.41, "bonded": "C to 2 Rh; C to 1 Rh; O to 2 Rh"}, "top": {"eV_against_the_top_on_the_structures_mesh": 0.0, "parting_C1–C3_Å": 1.71, "bonded": "C to 4 Rh; C to 2 Rh; O to 1 Rh"}, "after": {"eV_against_the_top_on_the_structures_mesh": -1.65, "parting_C1–C3_Å": 2.97, "bonded": "C to 4 Rh; C to 2 Rh; O to 2 Rh"}}, "at_the_top": {"bonds_to_the_slab_Å": {"C1–Rh(s)": [2.11, 2.15, 2.22, 2.24], "C3–Rh(s)": [2.03, 2.53], "O5–Rh(s)": [2.14]}, "own_bonds_Å": {"C1–H2": 1.11, "C1–C3": 1.71, "C3–H4": 1.11, "C3–O5": 1.29}, "bader_charge_e": -0.64, "bader_charges_e": {"C1": -0.48, "H2": 0.11, "C3": 0.66, "H4": 0.08, "O5": -1.01}, "work_function_eV": {"clean": 5.37, "with_it": 5.1}, "d_band_centre_of_the_bonded_atoms_when_clean_eV": -1.69, "largest_move_of_a_slab_atom_Å": 0.14, "wavenumbers_cm-1": "404i 123 215 287 294 373 431 530 617 799 877 1189 1243 2862 2908", "structure_Å": "C1 0.00 0.00 1.11; H2 0.49 0.18 2.09; C3 -1.50 -0.29 1.88; H4 -1.48 -0.95 2.78; O5 -2.18 0.80 1.95; Rh(s) -1.33 1.50 0.11; Rh(s) -1.40 -1.28 0.11; Rh(s) 1.34 1.41 0.03; Rh(s) 1.31 -1.27 0.05"}}, "run_times": ["a search for a fragment's poses with the learned potential PET-MAD (85 atoms): 541 s on 16 vCPUs (AMD EPYC).", "a search for a step's saddles with the learned potential PET-MAD (85 atoms): 1,532 s on 16 vCPUs (AMD EPYC).", "rev-vdW-DF2 search for a saddle and its ends in our DFT code, with the learned potential PET-MAD choosing the steps (85 atoms): 2,325 s on 16 vCPUs (AMD EPYC).", "rev-vdW-DF2 relaxation of a slab in our DFT code (80 atoms): 67 s on 16 vCPUs (Intel Xeon).", "rev-vdW-DF2 single point on a slab in our DFT code, with a search for lower electronic states, 3 runs (80 to 85 atoms): 26 to 569 s each on 16 vCPUs (AMD EPYC, Intel Xeon).", "r²SCAN+rVV10 single point on a slab in our DFT code, with a search for lower electronic states, 2 runs (80 to 85 atoms): 198 to 309 s each on 16 vCPUs (AMD EPYC, Intel Xeon).", "optB88-vdW single point on a slab in our DFT code, with a search for lower electronic states, 2 runs (80 to 85 atoms): 68 to 98 s each on 16 vCPUs (AMD EPYC, Intel Xeon).", "RPBE single point on a slab in our DFT code, with a search for lower electronic states, 2 runs (80 to 85 atoms): 41 to 69 s each on 16 vCPUs (Intel Xeon).", "searches for saddles and their ends with a learned potential, and not DFT (85 atoms): 12 s on one shared H100.", "rev-vdW-DF2 force constants of an adsorbate by finite differences in our DFT code (85 atoms): 569 s on 16 vCPUs (AMD EPYC)."]}